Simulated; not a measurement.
{"formula": "Tl3Pu2VS6", "space_group": "C2/m", "property": "relaxed structure and formation energy", "method": {"name": "r²SCAN", "program": "dft", "known_error": "On compounds of Pa to Cm in our tests, with or without rVV10, it missed over 50 measured formation enthalpies by 0.07 to 0.08 eV per atom and 147 volumes by 2.2% on average."}, "notes": ["A learned potential took the relaxation's first steps, and DFT finished it. No distortion of lower symmetry was looked for, except any that an order of spins or orbitals brings, so the crystal may be unstable against one.", "The hull is built from a list of measured and predicted phases of these elements, in the same method. Most of those were relaxed by a learned potential and then loosely by DFT, which in a few left the potential's cell as it was.", "In our tests the cohesive energies of 22 transition metals missed by 0.4 eV per atom on average, and a compound carries its elements' errors in proportion.", "In our tests the cohesive energies of Th to Cm missed by up to 1 eV per atom.", "Without spin–orbit coupling, which lowers free atoms of Tl, Pb, Bi and Po, the cohesive energy is too high.", "The density takes Pu's mass number as 244.", "A label such as Tl1 counts that element's sites, in the structure's order.", "Our list of phases has no other structure of this formula, so none was compared.", "A partly filled 5f shell has several states in r²SCAN, and a calculation can end in one that is up to 0.1 eV per atom above the lowest, with another gap and another ranking of the magnetic orders.", "The moments on plutonium are the spins alone, without the orbital moment, which opposes the spin and is usually as large or larger. The real moments on plutonium, and their order, may be quite different, or they may vanish. With five 5f electrons plutonium's real moment is about 1 μB at most, and with six it is zero, so a larger spin here doesn't mean a larger real moment.", "Plutonium has no stable isotope, so this crystal is radioactive.", "r²SCAN can give a metal moments that are too large, or that the real one lacks, and can choose the wrong order."], "caution": "Some of these results are doubtful; see the notes after them.", "structure": {"cell": {"a": 6.843, "b": 11.877, "c": 7.784, "beta": 107.45}, "sites": [["Tl", "2a", 0, 0, 0], ["Tl", "4g", 0, 0.3283, 0], ["Pu", "4h", 0, 0.1656, 0.5], ["V", "2d", 0, 0.5, 0.5], ["S", "4i", 0.2555, 0, 0.7023], ["S", "8j", 0.2167, 0.3479, 0.6883]], "relaxed_in": "r²SCAN", "before_relaxation": {"source": "a calculated one from the Alexandria database", "space_group": "C2/m", "cell": {"a": 6.755, "b": 11.655, "c": 7.839, "beta": 106.62}, "sites": [["Tl", "2a", 0, 0, 0], ["Tl", "4g", 0, 0.3282, 0], ["Pu", "4h", 0, 0.1662, 0.5], ["V", "2d", 0, 0.5, 0.5], ["S", "4i", 0.2548, 0, 0.6949], ["S", "8j", 0.2176, 0.3455, 0.688]]}}, "values": {"formation_energy_eV_per_atom": -1.309, "energy_above_hull_meV_per_atom": 43, "cohesive_energy_eV_per_atom": 4.24, "band_gap_eV": 0.0, "states_at_fermi_level_per_eV_per_atom": 0.12, "unenhanced_sommerfeld_coefficient_mJ_per_K2_per_mol_of_atoms": 0.29, "density_g_per_cm3": 7.4, "volume_Å3_per_atom": 25.15, "magnetic_order": "ferromagnetic", "kind_of_order_is_decided_in_this_method": false, "net_moment_μB_per_formula_unit": 12.0, "formation_energy_with_spin_orbit_eV_per_atom": -1.264, "band_gap_with_spin_orbit_eV": 0.0, "states_at_fermi_level_with_spin_orbit_per_eV_per_atom": null, "dimensions_of_bonding": 3, "is_polar": false, "nearest_neighbours_Å": {"V–S": 2.51, "Pu–S": 2.76, "Tl–S": 3.16}, "neighbours": {"Tl1": "6 S (4 at 3.18 and 2 at 3.29 Å)", "Tl2": "6 S (2 at 3.16, 2 at 3.21 and 2 at 3.35 Å)", "Pu": "6 S (2 at 2.76 and 4 at 2.78 Å) [PuS₆ octahedron, angles 78 to 97°]", "V": "6 S (4 at 2.51 and 2 at 2.62 Å) [VS₆ octahedron]", "S1": "1 V at 2.62 Å, 2 Pu at 2.78 Å and 3 Tl (2 at 3.16 and 1 at 3.29 Å)", "S2": "1 V at 2.51 Å, 2 Pu at 2.76 and 2.78 Å and 3 Tl (1 at 3.18, 1 at 3.21 and 1 at 3.35 Å)"}, "shortest_distances_of_other_pairs_Å": {"Tl–Tl": 3.89, "Pu–Pu": 3.93, "Pu–V": 3.95}, "lowest_mixture_of_other_formulas": [{"formula": "TlPuS2", "space_group": "R-3m", "share_of_atoms": 0.571, "formation_energy_eV_per_atom": -1.547, "structure_is_from": "Alexandria"}, {"formula": "V3S4", "space_group": "C2/m", "share_of_atoms": 0.167, "formation_energy_eV_per_atom": -1.304, "structure_is_from": "the Materials Project"}, {"formula": "Tl3PuS3", "space_group": "P2_1/m", "share_of_atoms": 0.167, "formation_energy_eV_per_atom": -1.084, "structure_is_from": "Alexandria"}, {"formula": "Tl3VS4", "space_group": "I-43m", "share_of_atoms": 0.095, "formation_energy_eV_per_atom": -0.739, "structure_is_from": "the Materials Project"}], "energy_above_that_mixture_meV_per_atom": 43}, "notes_on_the_results": {"notes": ["The values with spin–orbit coupling rest on a further run, with no atom moved and the spins started along c. All the others leave it out. With Pa to Cm we haven't tested the coupling's effect on the formation energy against measurement, and it can differ much between functionals and between programs. The states vary steeply with energy near the Fermi level, so their average can be far from the density at that level itself.", "The states at the Fermi level are averaged over about 0.1 eV. Its bands overlap so little that this average may be what gives it most of them, so they and the Sommerfeld coefficient are only rough.", "Through its 6 S, each Tl shares edges with 6 Tl, 4 Pu and 2 V, and corners with 4 Pu and 2 V. Through its 6 S, Pu shares edges with 6 Tl, 3 Pu and 3 V, and corners with 6 Tl. Through its 6 S, V shares edges with 6 Tl and 6 Pu, and corners with 6 Tl.", "The formation energy is relative to hcp Tl, distorted δ-Pu (not its usual form, antiferromagnetic in r²SCAN, unlike the real metal), bcc V and orthorhombic S₈.", "The magnetic order is undecided, since the lowest states are too close to rank with confidence.", "It has no gap, as the valence and conduction bands overlap, by at least 0.15 eV. r²SCAN puts the filled 5f levels of plutonium too high and the empty ones too low, which can close a gap, and then makes its magnetic order unreliable.", "With spin–orbit coupling it has no gap, as the valence and conduction bands, of both spins together, overlap by at least 0.04 eV. Without it there is none, as they overlap by at least 0.15 eV. The two overlaps come from different k-points, so a change in them needn't all be the coupling's.", "Its bands, in r²SCAN, touch or overlap only slightly, and that functional can close a real gap."]}, "run_times": {"relaxation_and_ground_state": ["The learned potential PET-OMat, first guess at the structure, which DFT may not use (12 atoms): 9 s on 4 vCPUs (AMD EPYC).", "r²SCAN single point (12 atoms, 32 k-points, spin-polarised): 86 s on 4 vCPUs (Intel Xeon).", "r²SCAN single point, 14 runs (spin-polarised, light settings): from 56 s (12 atoms, 160 k-points) to 26 min (48 atoms, 48 k-points) on 16 vCPUs (Intel Xeon), summing to 65 min.", "r²SCAN relaxation, 3 runs (spin-polarised): from 4.9 min (24 atoms, 180 k-points, 4 steps) to 8.0 min (12 atoms, 180 k-points, 12 steps) on 16 vCPUs (Intel Xeon), summing to 18 min.", "r²SCAN single point with band energies, 4 runs (12 atoms, 360 k-points, spin-polarised): from 2.5 min (bands at 20 k-points) to 3.1 min (bands at 227 k-points) on 16 vCPUs (Intel Xeon), summing to 11 min.", "r²SCAN single point with density of states (12 atoms, 80 k-points, 640-point k-mesh for the density of states, spin-polarised): 1.7 min on 16 vCPUs (Intel Xeon).", "r²SCAN+SOC single point with density of states (12 atoms, 80 k-points, 640-point k-mesh for the density of states): 11 min on 16 vCPUs (Intel Xeon).", "r²SCAN+SOC single point with band energies (12 atoms, 80 k-points, bands at 18 k-points): 5.1 min on 16 vCPUs (Intel Xeon).", "Together these used 30 vCPU-hours."]}}